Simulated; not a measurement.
{"formula": "PdAgAuBi", "space_group": "F-43m", "property": "Bader charges", "method": {"name": "r²SCAN, with Bader's analysis of the density", "program": "our DFT code", "known_error": "In our tests on over 100 crystals, our DFT code's and VASP's mean charges of an element differed by 0.01 e in the median, and by about 0.3 e at most, in perchlorates, where our DFT code's match a calculation with all the electrons."}, "notes": ["A Bader charge is not an oxidation state: in a salt it's usually smaller, and in an alloy it also counts how the atoms share the space.", "Our own script averages the atoms' charges, and gives any maximum of the density on a bond between two like atoms of a non-metal or metalloid to those atoms.", "Electrons between the atoms, as in an electride, count as an atom's unless the density has a maximum there.", "The values leave out spin–orbit coupling."], "structure": {"cell": {"a": 6.767}, "sites": [["Pd", "4a", 0, 0, 0], ["Ag", "4c", 0.25, 0.25, 0.25], ["Au", "4b", 0.5, 0.5, 0.5], ["Bi", "4d", 0.75, 0.75, 0.75]], "relaxed_in": "r²SCAN", "starting_structure": "a calculated one from the Alexandria database"}, "values": {"mean_charges_e": {"Pd": -0.28, "Ag": 0.15, "Au": -0.48, "Bi": 0.61}, "mean_basin_volumes_Å3": {"Pd": 18.5, "Ag": 17.1, "Au": 21.0, "Bi": 20.8}}, "ground_state": {"method": "r²SCAN", "program": "our DFT code", "energy_above_hull_meV_per_atom": 122, "magnetic_order": "none"}, "run_times": {"this_property": ["Our DFT code, r²SCAN single point with Bader charges (4 atoms, 14×14×14 k-mesh): 9 s on 4 vCPUs (AMD EPYC)."]}}